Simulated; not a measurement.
{"formula": "Ba4Cu3Ge20", "space_group": "Pm-3n", "property": "relaxed structure and ground state", "method": {"name": "r²SCAN", "program": "dft", "in_general": "The crystal is relaxed with density functional theory in a plane-wave PAW code, using r²SCAN, a meta-GGA functional, with spin. DFT starts from a learned potential's guess (PET-MAD or PET-OMat) where that lies near the starting structure, and from the starting structure too where the guess goes far. A few collinear magnetic orders are tried wherever a moment survives, and the relaxation keeps the starting symmetry unless such an order lowers it. All this is at 0 K, for perfectly ordered crystals, without zero-point energy, spin–orbit coupling, a Hubbard U or long-range dispersion forces."}, "structure": {"cell": {"a": 10.687}, "sites": [["Ba", "2a", 0, 0, 0], ["Ba", "6c", 0.25, 0, 0.5], ["Cu", "6d", 0.25, 0.5, 0], ["Ge", "16i", 0.1832, 0.1832, 0.1832], ["Ge", "24k", 0, 0.1197, 0.3163]], "relaxed_in": "r²SCAN", "starting_structure": "a measured one from the Crystallography Open Database", "before_relaxation": {"space_group": "Pm-3n", "cell": {"a": 10.676}, "sites": [["Ba", "2a", 0, 0, 0], ["Ba", "6c", 0.25, 0, 0.5], ["Cu", "6d", 0.25, 0.5, 0], ["Ge", "16i", 0.1832, 0.1832, 0.1832], ["Ge", "24k", 0, 0.1194, 0.3148]]}}, "values": {"volume_Å3_per_atom": 22.6, "density_g_per_cm3": 5.97, "formation_energy_eV_per_atom": -0.321, "cohesive_energy_eV_per_atom": 3.93, "band_gap_eV": 0.0, "magnetic_order": "none"}, "measured": ["Measured at an unlisted temperature: a = 10.676 Å (Johnsen et al., Chemistry of Materials 18, 4633, 2006; COD 4002394). The relaxed volume is 0.3% larger. In the measured cell, the relaxed fractional coordinates put every atom within 0.02 Å of its measured place."], "notes_on_the_results": {"notes": ["Relaxed Ba₄Cu₃Ge₂₀: space group Pm-3n, 54 atoms in the primitive cell, 22.60 Å³ per atom, 5.97 g/cm³", "Neighbours: Ba1 has 20 Ge (8 at 3.39 and 12 at 3.61 Å). Ba2 has 20 Ge (8 at 3.55, 8 at 3.98 and 4 at 4.13 Å) and 4 Cu at 3.78 Å. Cu has 4 Ge at 2.41 Å and 4 Ba at 3.78 Å. Ge1 has 4 Ge (1 at 2.47 and 3 at 2.51 Å), 4 Ba (1 at 3.39 and 3 at 3.98 Å) and 3 Cu at 3.98 Å [6 more Ge at 3.92 to 3.99 Å]. Ge2 has 1 Cu at 2.41 Å, 3 Ge (2 at 2.51 and 1 at 2.56 Å) and 4 Ba (2 at 3.55, 1 at 3.61 and 1 at 4.13 Å) [7 more Ge at 3.93 to 4.04 Å].", "Formation energy: −0.321 eV per atom, from bcc Ba (space group Im-3m), fcc Cu (space group Fm-3m) and Ge (space group Fd-3m).", "Magnetism: no moments survive from a start with parallel spins.", "Band gap (r²SCAN): none, so it is a metal. Its Fermi level lies about 0.1 eV below a gap of about 0.4 eV, with 2 holes between them for every 54 atoms. The density of states at the Fermi level, averaged over about 0.1 eV, is 0.31 per eV per atom."]}, "run_times": {"this_calculation": ["The learned potential PET-MAD, first guess at the structure, which DFT may not use (54 atoms): 14 s on 4 vCPUs (AMD EPYC).", "r²SCAN single point, 4 runs (54 atoms): from 22 s (5×5×5 k-mesh) to 50 s (32 k-points, light settings) on 16 vCPUs, summing to 2.1 min.", "r²SCAN relaxation (54 atoms, 32 k-points, 4 steps): 24 s on 16 vCPUs (AMD EPYC).", "r²SCAN single point with band energies (54 atoms, 54 k-points, bands at 19 k-points): 3.9 min on 16 vCPUs (Intel Xeon).", "Together these used 1.7 vCPU-hours."]}}